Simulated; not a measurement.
{"series": "on amorphous Ta₂O₅ with 4.7 OH per nm²: first M(NMe₂)₄ binds at O–H and loses NMe₂ as HNMe₂; and in this step H₂O replaces the grafted group's NMe₂ with OH, releasing HNMe₂", "what_changes": "the central atom M", "about": "These values are gathered from the members' own records, and the series may have further members that aren't given here. A pair of members is compared in the methods that have both. The methods disagree on it if two put it in opposite orders, each by more than any stated margin, and it's otherwise too close to tell if one is within that margin. Signs are counted likewise. A percentage is null where the mean size is within the margin. Agreement between methods doesn't show that they're right.", "quantities": [{"quantity": "the barrier from the lowest earlier minimum on the surface to the saddle, in eV"}, {"quantity": "the saddle's energy from the gas, in eV"}, {"quantity": "the adsorption energy, in eV", "methods_and_checks": ["Plane-wave PAW DFT on slabs in the DFT code, with no zero-point terms. A learned potential proposed the structures, r²SCAN+rVV10 converged them, and any other method is a single point on those. This sort of step missed our check against measurements. Against 4 measured apparent activation energies, of silanes with silica's OH and of water with Al–CH₃, with zero-point terms added, r²SCAN+rVV10 was off by 0.27 eV on average (31% of their mean size), and too low in 2. On the same structures the error was 0.26 eV (30%) in HSE06-D3(BJ), 0.28 eV (33%) in rev-vdW-DF2, 0.48 eV (56%) in RPBE. Of 5 differences over 0.3 eV between those cases, r²SCAN+rVV10 had the right sign in 3, and was off by 0.45 eV (55%) on average. One reference was measured in supercritical CO₂, and one is our slope through two measured rates. No barrier of a metal precursor, or on a nitride, was checked. As a rough test of energies, one molecule's ligand exchanges in r²SCAN+rVV10 released this share of a whole cycle's measured heat, which includes the film's condensation: 72% for Al₂O₃. RPBE has no dispersion term, so can put a state that dispersion binds, as it does a large adsorbed molecule, far too high. The methods' agreement is therefore also counted without it."], "members": [{"member": "Hf", "note": "Its own record lists a doubt. It counts from a metastable form of the surface, which other members may not. It lies at whichever site of one amorphous patch its own search chose, so a difference from another member can be that of their sites.", "r²SCAN+rVV10": -0.9, "HSE06-D3(BJ)": -0.82, "rev-vdW-DF2": -0.8, "RPBE": -0.26, "ωB97M-V": -0.79}, {"member": "Ti", "note": "Its own record lists a doubt. Its largest rise ends at a product far above its lowest. It lies at whichever site of one amorphous patch its own search chose, so a difference from another member can be that of their sites.", "r²SCAN+rVV10": -0.88, "HSE06-D3(BJ)": -0.84, "rev-vdW-DF2": -0.81, "RPBE": -0.43, "ωB97M-V": -0.77}, {"member": "Zr", "note": "Its own record lists a doubt. A ligand on its prepared surface had taken a further hydrogen. It lies at whichever site of one amorphous patch its own search chose, so a difference from another member can be that of their sites.", "r²SCAN+rVV10": -0.79, "HSE06-D3(BJ)": -0.78, "rev-vdW-DF2": -0.73, "RPBE": -0.46, "ωB97M-V": -0.72}], "agreement": {"margin": 0.03, "all methods but RPBE": {"on_each_member's_sign": {"agree": 3, "disagree": 0}, "on_each_pair's_order": {"agree": 2, "disagree": 0, "too_close_to_tell": 1}}, "all methods": {"on_each_member's_sign": {"agree": 3, "disagree": 0}, "on_each_pair's_order": {"agree": 0, "disagree": 1, "too_close_to_tell": 2}}, "HSE06-D3(BJ) against r²SCAN+rVV10": {"on_each_member's_sign": {"agree": 3, "disagree": 0}, "on_each_pair's_order": {"agree": 2, "disagree": 0, "too_close_to_tell": 1}, "mean_difference": 0.0433, "mean_absolute_difference_as_percent_of_the_mean_size": 5.1, "mean_absolute_difference_in_changes_between_members_as_percent_of_their_mean_size": 63.6}, "rev-vdW-DF2 against r²SCAN+rVV10": {"on_each_member's_sign": {"agree": 3, "disagree": 0}, "on_each_pair's_order": {"agree": 2, "disagree": 0, "too_close_to_tell": 1}, "mean_difference": 0.0767, "mean_absolute_difference_as_percent_of_the_mean_size": 8.9, "mean_absolute_difference_in_changes_between_members_as_percent_of_their_mean_size": 36.4}, "ωB97M-V against r²SCAN+rVV10": {"on_each_member's_sign": {"agree": 3, "disagree": 0}, "on_each_pair's_order": {"agree": 2, "disagree": 0, "too_close_to_tell": 1}, "mean_difference": 0.0967, "mean_absolute_difference_as_percent_of_the_mean_size": 11.3, "mean_absolute_difference_in_changes_between_members_as_percent_of_their_mean_size": 36.4}, "RPBE against r²SCAN+rVV10": {"on_each_member's_sign": {"agree": 3, "disagree": 0}, "on_each_pair's_order": {"agree": 0, "disagree": 1, "too_close_to_tell": 2}, "mean_difference": 0.473, "mean_absolute_difference_as_percent_of_the_mean_size": 55.3, "mean_absolute_difference_in_changes_between_members_as_percent_of_their_mean_size": 281.8}}}, {"quantity": "the reaction energy, in eV", "methods_and_checks": ["Plane-wave PAW DFT on slabs in the DFT code, with no zero-point terms. A learned potential proposed the structures, r²SCAN+rVV10 converged them, and any other method is a single point on those. This sort of step missed our check against measurements. Against 4 measured apparent activation energies, of silanes with silica's OH and of water with Al–CH₃, with zero-point terms added, r²SCAN+rVV10 was off by 0.27 eV on average (31% of their mean size), and too low in 2. On the same structures the error was 0.26 eV (30%) in HSE06-D3(BJ), 0.28 eV (33%) in rev-vdW-DF2, 0.48 eV (56%) in RPBE. Of 5 differences over 0.3 eV between those cases, r²SCAN+rVV10 had the right sign in 3, and was off by 0.45 eV (55%) on average. One reference was measured in supercritical CO₂, and one is our slope through two measured rates. No barrier of a metal precursor, or on a nitride, was checked. As a rough test of energies, one molecule's ligand exchanges in r²SCAN+rVV10 released this share of a whole cycle's measured heat, which includes the film's condensation: 72% for Al₂O₃. RPBE has no dispersion term, so can put a state that dispersion binds, as it does a large adsorbed molecule, far too high. The methods' agreement is therefore also counted without it."], "members": [{"member": "Hf", "note": "Other bonds changed too, so its value isn't this step's."}, {"member": "Ti", "note": "Its own record lists a doubt. In RPBE another of its products lies lower. Its largest rise ends at a product far above its lowest. It lies at whichever site of one amorphous patch its own search chose, so a difference from another member can be that of their sites.", "r²SCAN+rVV10": -1.16, "HSE06-D3(BJ)": -1.26, "rev-vdW-DF2": -1.1, "RPBE": -1.23, "ωB97M-V": -1.3}, {"member": "Zr", "note": "Its own record lists a doubt. A ligand on its prepared surface had taken a further hydrogen. It lies at whichever site of one amorphous patch its own search chose, so a difference from another member can be that of their sites.", "r²SCAN+rVV10": -0.69, "HSE06-D3(BJ)": -0.65, "rev-vdW-DF2": -0.69, "RPBE": -1.01, "ωB97M-V": -0.64}], "agreement": {"margin": 0.03, "all methods but RPBE": {"on_each_member's_sign": {"agree": 2, "disagree": 0}, "on_each_pair's_order": {"agree": 1, "disagree": 0}}, "all methods": {"on_each_member's_sign": {"agree": 2, "disagree": 0}, "on_each_pair's_order": {"agree": 1, "disagree": 0}}, "HSE06-D3(BJ) against r²SCAN+rVV10": {"on_each_member's_sign": {"agree": 2, "disagree": 0}, "on_each_pair's_order": {"agree": 1, "disagree": 0}, "mean_difference": -0.03, "mean_absolute_difference_as_percent_of_the_mean_size": 7.6, "mean_absolute_difference_in_changes_between_members_as_percent_of_their_mean_size": 29.8}, "rev-vdW-DF2 against r²SCAN+rVV10": {"on_each_member's_sign": {"agree": 2, "disagree": 0}, "on_each_pair's_order": {"agree": 1, "disagree": 0}, "mean_difference": 0.03, "mean_absolute_difference_as_percent_of_the_mean_size": 3.2, "mean_absolute_difference_in_changes_between_members_as_percent_of_their_mean_size": 12.8}, "ωB97M-V against r²SCAN+rVV10": {"on_each_member's_sign": {"agree": 2, "disagree": 0}, "on_each_pair's_order": {"agree": 1, "disagree": 0}, "mean_difference": -0.045, "mean_absolute_difference_as_percent_of_the_mean_size": 10.3, "mean_absolute_difference_in_changes_between_members_as_percent_of_their_mean_size": 40.4}, "RPBE against r²SCAN+rVV10": {"on_each_member's_sign": {"agree": 2, "disagree": 0}, "on_each_pair's_order": {"agree": 1, "disagree": 0}, "mean_difference": -0.195, "mean_absolute_difference_as_percent_of_the_mean_size": 21.1, "mean_absolute_difference_in_changes_between_members_as_percent_of_their_mean_size": 53.2}}}]}